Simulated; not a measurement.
{"formula": "Ba5Pb2I2", "space_group": "Cmce", "property": "Bader charges", "method": {"name": "r²SCAN+rVV10, with Bader's analysis of the density", "program": "our DFT code", "known_error": "In our tests on over 100 crystals, our DFT code's and VASP's mean charges of an element differed by 0.01 e in the median, and by about 0.3 e at most, in perchlorates, where our DFT code's match a calculation with all the electrons."}, "notes": ["A Bader charge is not an oxidation state: in a salt it's usually smaller, and in an alloy it also counts how the atoms share the space.", "Our own script averages the atoms' charges, and gives any maximum of the density on a bond between two like atoms of a non-metal or metalloid to those atoms.", "The values leave out spin–orbit coupling.", "The remaining notes are on the crystal's structure and ground state.", "Without spin–orbit coupling, the gap in r²SCAN+rVV10 of a compound of Pb, Bi or Po can be far wider than the real one, as it is in PbTe and Bi₂Te₃.", "With spin–orbit coupling a gap in r²SCAN+rVV10 is usually too narrow, so it needn't be nearer the real one than the gap without."], "values": {"mean_charges_e": {"Ba": 1.19, "Pb": -2.07, "I": -0.91}, "mean_basin_volumes_Å3": {"Ba": 34.1, "Pb": 59.2, "I": 61.7}}, "structure": {"cell": {"a": 17.429, "b": 9.745, "c": 9.764}, "sites": [["Ba", "4a", 0, 0, 0], ["Ba", "16g", 0.118, 0.144, 0.3589], ["Pb", "8f", 0, 0.1592, 0.6593], ["I", "8d", 0.2041, 0, 0]], "relaxed_in": "r²SCAN+rVV10", "starting_structure": "a calculated one from the Alexandria database"}, "ground_state": {"method": "r²SCAN+rVV10", "program": "our DFT code", "energy_above_hull_meV_per_atom": 36, "magnetic_order": "none"}, "run_times": {"this_property": ["Our DFT code, r²SCAN+rVV10 single point with Bader charges (18 atoms, 72 k-points): 31 s on 16 vCPUs (Intel Xeon)."]}}